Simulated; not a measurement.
{"formula": "AgZnGaS3", "space_group": "Cm", "property": "point defect", "of": {"defect": "Sm on Ag's site"}, "method": {"name": "HSE06 supercell at one k-point, with the atoms held where r²SCAN left them after a search in PBEsol, and corrected for its size, with the 4f electrons of Sm held in the core, as many as Sm³⁺ has", "program": "VASP 6.6.1, with our DFT code for the band gap and the permittivities, and pydefect 0.10.1 for the correction", "known_error": "This sort of defect wasn't checked systematically, but donors' levels deeper than 0.1 eV were 0.3 eV from measured ones on average, and anion vacancies' 0.5 eV; any level at which the 4f shell of Sm gains or loses an electron is missing, and so is any charge that needs one."}, "notes": ["Charges from +2 to 0 were calculated, in a supercell of 48 atoms whose images lie 9.5 Å apart. There, at one mean-value k-point, away from Γ, VASP relaxed twelve defect structures with PBEsol, and then, with r²SCAN, the best at each charge that the defect held. A relaxation stops, often at its first step in the second functional, once it is predicted to gain under 4 meV more in the first or 8 meV in the second, and that gain is counted. One that runs out of steps may have up to 50 meV left. The size correction (after Kumagai and Oba) uses a static permittivity of 8.6 to 9.4 by axis.", "Only the nearest neighbours are listed, so longer bonds may be left out.", "The remaining notes are on the crystal's structure and ground state.", "r²SCAN puts Cu's and Ag's filled d levels too high, so such a compound's gap is typically 0.6 to 1.1 eV too narrow, and can close."], "caution": "Some of these results are doubtful; see the notes after them.", "structure": {"cell": {"a": 12.933, "b": 3.798, "c": 5.666, "beta": 115.86}, "sites": [["Ag", "2a", 0, 0, 0], ["Zn", "2a", 0.3326, 0, 0.3155], ["Ga", "2a", 0.6638, 0, 0.6643], ["S", "2a", 0.1777, 0, 0.4378], ["S", "2a", 0.4986, 0, 0.6981], ["S", "2a", 0.8182, 0, 0.0662]], "relaxed_in": "r²SCAN", "starting_structure": "a calculated one, made by putting other elements into a structure from the Materials Project or the Crystallography Open Database and relaxing it with the learned potential PET-OMat"}, "values": {"host_band_gap_eV": 1.93, "stable_charges": [2, 0], "further_charges_may_be_stable": true, "transition_levels": [{"charges": "+2/0", "above_valence_band_eV": 1.61, "below_conduction_band_eV": 0.32}]}, "ground_state": {"method": "r²SCAN", "program": "our DFT code", "energy_above_hull_meV_per_atom": 22, "magnetic_order": "none"}, "notes_on_the_results": {"notes": ["VASP then ran HSE06 on four of the defect's structures and on the perfect cell, with the atoms held. Those are the states that were stable in r²SCAN or might become so, and the hybrid hasn't tested any other charge. The valence-band top is the perfect cell's highest level, moved by r²SCAN's step from its k-point to the true top, and the gap of 1.9 eV is HSE06's by our DFT code.", "As the Fermi level rises through the gap, the defect's charge goes from +2 to 0. (+2/0) lies 1.61 eV above the valence-band top and 0.32 eV below the conduction-band bottom. It takes more than one electron at once (negative U), and there the charge +1 lies 0.19 eV higher by a hydrogen-like estimate. No negative state was found to be stable in the gap.", "Counting from the valence-band top, the study from r²SCAN's energies, in the same gap, has (+2/0) at 1.56 eV.", "At a charge of +2, it has 4 S at 2.65 to 2.72 Å, where Ag had 4 S at 2.55 Å. At a charge of 0, it has 5 S at 2.64 to 2.89 Å, where Ag had 4 S at 2.55 Å, and lies 0.5 Å off the site, and one S atom has moved 1.3 Å towards the defect's site.", "The 4f electrons of Sm are held in the core, so any band edge, level or trapping that they would bring is left out. No run was made at a negative charge, since the search stops where PBEsol shows no level of the defect's own for more electrons, so such a state isn't ruled out."]}, "run_times": {"this_property": ["Our DFT code, r²SCAN single point (6 atoms, 64 k-points): 4 s on 4 vCPUs (AMD EPYC 9R45).", "Our DFT code, HSE06 single point with band energies (6 atoms, 135 k-points, bands at 1 k-point): 69 s on 16 vCPUs (Intel Xeon).", "Our DFT code, r²SCAN single point with band energies (6 atoms, 135 k-points, bands at 4 k-points): 13 s on 4 vCPUs (Intel Xeon).", "Our DFT code, r²SCAN DFPT Γ-point phonons, permittivity and Born charges with their ground state (6 atoms, 200 k-points, 1,372-point k-mesh for the density and further k-points of its own for the field's response): 49 s on 16 vCPUs (AMD EPYC).", "pydefect, finite-size charge corrections, 18 runs: 1 to 3 s each on 4 vCPUs, summing to 39 s.", "Its runs, timed or not, include those on the perfect crystal, and the semilocal search for the defect's structures."]}}